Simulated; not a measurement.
{"formula": "MgPdAgGe", "space_group": "F-43m", "property": "orbital make-up of the electronic states", "method": {"name": "r²SCAN, with Löwdin's projections of the states", "program": "our DFT code", "known_error": "In our tests on 61 crystals, our DFT code and VASP agreed within 0.05 eV on a centre and 1 point on a share nine times in ten, but another choice of orbitals often changes a share by 10 to 60% of itself, and typically moves a centre by 0.1 eV, or by 0.3 for an early metal's d and 0.7 for a metal's p."}, "notes": ["Our DFT code projects the states on free atoms' orbitals, made orthogonal by Löwdin's method, and our own script averages over energy, so counts and shares are approximate.", "A shell's centre is the mean energy of the middle 80% of its filled states, over all its element's atoms, and its marks are the means around their 10% and 90% points. Its count includes its share of the bonds, so a formally empty shell has one too.", "Energies are from the Fermi level, and states are counted down to −12 eV, or −17 for Ge 4s and Ge 4p. A shell may have gaps between its marks, so its centre is a mean and needn't be a level. Weight in a distant band can pull a mark far out, and the centre too.", "Densities of states are of both spins, and are converged to about 5%, except beside narrow peaks and in dips. Those at the Fermi level are averaged over about 0.1 eV, so beside a steep edge they take in its tail.", "The rest of the states lies in shells that aren't named, such as most elements' outer s, or in no orbital, as between the atoms. Most metals' empty p shells aren't projected on, so their neighbours' counts and shares take in part of that weight."], "values": {"filled_shells": {"Pd 4d": {"electrons_per_atom": 9.5, "centre_eV": -3.21, "lower_mark_eV": -4.8, "upper_mark_eV": -1.7}, "Ag 4d": {"electrons_per_atom": 9.8, "centre_eV": -5.69, "lower_mark_eV": -6.4, "upper_mark_eV": -4.1}, "Ge 4s": {"electrons_per_atom": 1.7, "centre_eV": -8.69, "lower_mark_eV": -10.4, "upper_mark_eV": -1.6}, "Ge 4p": {"electrons_per_atom": 3.4, "centre_eV": -3.58, "lower_mark_eV": -6.5, "upper_mark_eV": -0.6}}, "states_at_the_fermi_level_per_eV_per_atom": 0.26, "mean_states_per_eV_per_atom_in_ranges_from_the_fermi_level": {"−1.5 to 0 eV": 0.4, "−0.3 to 0 eV": 0.28, "0 to 0.3 eV": 0.25, "0 to 1.5 eV": 0.17}, "shares_at_the_fermi_level_percent": {"Ge 4p": 46, "Pd 4d": 18, "Ge 4s": 7, "Ag 4d": 5, "the rest": 24}, "states_at_the_fermi_level_per_eV_per_atom_of_its_element": {"Pd 4d": 0.19, "Ag 4d": 0.048, "Ge 4s": 0.07, "Ge 4p": 0.48}}, "structure": {"cell": {"a": 6.383}, "sites": [["Mg", "4a", 0, 0, 0], ["Pd", "4c", 0.25, 0.25, 0.25], ["Ag", "4d", 0.75, 0.75, 0.75], ["Ge", "4b", 0.5, 0.5, 0.5]], "relaxed_in": "r²SCAN", "starting_structure": "a calculated one from the Alexandria database"}, "ground_state": {"method": "r²SCAN", "program": "our DFT code", "energy_above_hull_meV_per_atom": 117, "magnetic_order": "none"}, "notes_on_the_results": {"notes": ["Within 1.5 eV of the Fermi level the density of states, per eV and atom and averaged over about 0.1 eV, is highest (0.58) at the lower end of that range. Within 1.5 eV of the Fermi level it is lowest (0.11) at +1.40 eV."]}, "run_times": {"this_property": ["Our DFT code, r²SCAN single point with density of states (4 atoms, 10×10×10 k-mesh, 18×18×18 k-mesh for the density of states): 18 s on 4 vCPUs (Intel Xeon)."]}}